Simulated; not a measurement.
{"step": "Co(cyclo[C(CHCH3)CHCHCHCH])(EtCp)* → Co(EtCp)* + cyclo[C(CHCH3)CHCHCHCH]*", "abbreviations": {"EtCp": "ethylcyclopentadienyl, C7H9"}, "face": "CoSi₂(110)", "about": "Part of a network of reactions for the thermal atomic layer deposition of CoSi2 on itself. The slab was cut from the crystal at rev-vdW-DF2's lattice (a = 5.349 Å), and is 7.6 Å thick, with its lowest 60% of atoms held and Co and Si outermost. In rev-vdW-DF2 its surface energy is 16% above that of the lowest face that was tried, (111), at chemical potentials midway between those of the film's equilibria with its two neighbouring solids. In rev-vdW-DF2's tests of this slab with Cl, CO and an adatom, a finer k-mesh than the energies' moved an energy of adsorption by up to 0.03 eV (1.8%), a wider cell (where the site was the same) by 0.02 eV (1.3%), and more held layers by 0.03 eV (1.8%), where the percentages are of those energies' mean size.", "method": "Plane-wave PAW DFT in our DFT code. rev-vdW-DF2 made the structures and vibrations, from starts that learned potentials proposed, and r²SCAN+rVV10, optB88-vdW and RPBE are single points on those structures. optB88-vdW is close kin to rev-vdW-DF2, so their agreement shows little, and RPBE has no dispersion, so it binds large fragments too weakly. A star marks what is adsorbed. Each fragment is alone in its cell on a clean face, where a film that grows is crowded and rough. Energies are electronic, with no zero-point energy unless they say so. The slab is Co40Si80, with its lowest 72 atoms held, in a cell of 1.62 nm² by 25 Å, with a dipole correction. Its k-mesh is 2×2 shifted for structures and 2×2 shifted for energies, which are extrapolated from a Gaussian smearing of 0.2 eV. Each energy had a search for lower electronic states. rev-vdW-DF2's also tested for a magnet, and the other methods have spin only where it found one. Wavenumbers are with the slab held still, so by the reduced mass the stretch of a bond to one of its atoms is too low, by up to about half where that atom is much the lighter. Reactants and products are each at their lowest found, and apart, from runs that aren't among those timed here. Atoms count as bonded within 1.22 times the sum of their covalent radii plus 0.1 Å, and hollows of different stacking aren't told apart.", "search": "The learned potential PET-MAD began 32 scans, and refined the lowest, which it also tried at 24 other places. Another learned potential climbed from 32 copies of the lowest tops. DFT tried 4 of the lowest paths, and a lower one may exist. Moves between sites and conformers are taken to be faster than the step. One calculator jumped between all these structures, which is the likely cause of any warning on its trajectory's energy.", "known_errors": ["Against 15 barriers of small molecules on Ru, Rh, Ir and NiAl, derived from measurements (three are those of functionals that match molecular beams, one of them RPBE), the mean absolute error was 0.41 eV (46% of the mean size) in rev-vdW-DF2, 0.50 (55%) in r²SCAN+rVV10, 0.35 (39%) in optB88-vdW and 0.16 (18%) in RPBE. On average rev-vdW-DF2 put the 7 from the gas 0.56 eV (77%) too low, the 5 splittings on the surface 0.29 eV (31%) too low and the 3 recombinations 0.28 eV (22%) too high. In rev-vdW-DF2, 29 differences between them of over 0.2 eV (0.87 on average) were 58% off, and 86% had the right sign. So rev-vdW-DF2 missed our pass mark (0.2 eV and 25%, with differences under 50% off and 85% right in sign). RPBE met it. Trends between faces are barely tested. No measured case had a halogen, a precursor or a large ligand, or was on Mo or a silicide.", "In all 26 whole reactions that were checked against tabulated enthalpies (of metal halides, carbonyls and RuO₄), all four methods put the way from the gaseous precursor to the film too far uphill, by a mean 1.6 to 1.9 eV a molecule (47% to 57% of the mean size). Their spread doesn't show this error, and how it's shared among the steps is unknown.", "A random 162 steps were searched again on PET-MAD alone, about three times as hard and from another seed. In rev-vdW-DF2 its top was over 0.1 eV lower (about 14% of a typical barrier) in 24, and that much higher in 11. Only 10 of the lower ones were converged saddles that lead to the products, and those were at most 0.5 eV lower.", "As a test of the program alone, VASP made r²SCAN+rVV10 single points on the same structures for 1099 steps of smaller fragments without spin. Its barriers differed from our DFT code's by a mean 0.004 eV (0.6% of their mean size), and by at most 0.03."], "outcome": "The top is a saddle that was converged on DFT's forces, with a negative curvature along its mode. DFT relaxations from its two sides gave the structures before and after it. Those could stop at 0.05 eV/Å, so either may be a shelf and no true minimum.", "top_above_the_reactants_eV": {"r²SCAN+rVV10": 0.5, "optB88-vdW": 0.49, "RPBE": 0.46}, "reaction_energy_eV": {"rev-vdW-DF2": -1.92, "r²SCAN+rVV10": -2.1, "optB88-vdW": -1.89, "RPBE": -2.22, "range": "0.33 eV, 16% of their mean size (0.21 eV without RPBE)", "signs": "agree"}, "rates": {"about": "By transition-state theory, at kT/h over the highest in free energy of the top and the two sides, with no tunnelling, diffusion or count of equivalent paths. Where two fragments meet, a constant is per site, and is to be multiplied by both coverages. The adsorbate's atoms vibrate harmonically on a rigid slab, with imaginary modes and those under 50 cm⁻¹ raised to that, which understates the entropy of what is loosely bound.", "°C": [200, 300, 400], "forward": {"rev-vdW-DF2_zero_point_change_to_the_top_eV": -0.06, "rev-vdW-DF2_prefactor_over_the_top_at_300_°C_per_s": "3.1e+13", "log10_rate_constant_per_s": {"rev-vdW-DF2": [7.5, 8.6, 9.4], "r²SCAN+rVV10": [8.7, 9.6, 10.3], "optB88-vdW": [8.8, 9.7, 10.3], "RPBE": [9.1, 9.9, 10.5], "range": [1.6, 1.3, 1.1], "range_without_RPBE": [1.3, 1.1, 0.9]}}, "backward": {"rev-vdW-DF2_zero_point_change_to_the_top_eV": -0.08, "rev-vdW-DF2_prefactor_over_the_top_at_300_°C_per_s": "2.0e+13", "log10_rate_constant_per_s": {"rev-vdW-DF2": [-13.0, -8.3, -5.0], "r²SCAN+rVV10": [-13.7, -8.9, -5.5], "optB88-vdW": [-11.4, -7.0, -3.9], "RPBE": [-14.5, -9.6, -6.1], "range": [3.1, 2.6, 2.2], "range_without_RPBE": [2.3, 1.9, 1.6]}}}, "in_rev-vdW-DF2": {"apart": {"Co(cyclo[C(CHCH3)CHCHCHCH])(EtCp)*": "Co to 2 Si; C to 1 Co (×2); C to 1 Si (×2)", "Co(EtCp)*": "Co to 2 Co and 2 Si", "cyclo[C(CHCH3)CHCHCHCH]*": "C to 1 Co (×2); C to 1 Si (×4)"}, "along_the_path": {"before": {"eV_against_the_top_on_the_structures_mesh": -0.21, "parting_Co1–C31_Å": 2.16, "bonded": "Co to 2 Si; C to 1 Co (×2); C to 1 Si (×2)"}, "top": {"eV_against_the_top_on_the_structures_mesh": 0.0, "parting_Co1–C31_Å": 2.64, "bonded": "Co to 2 Si; C to 1 Co; C to 1 Si (×2)"}, "after": {"eV_against_the_top_on_the_structures_mesh": -1.47, "parting_Co1–C31_Å": 4.45, "bonded": "Co to 2 Si; C to 1 Co; C to 1 Si (×2)"}}, "at_the_top": {"bonds_to_the_slab_Å": {"Co1–Si(s)": [2.31, 2.31], "C22–Co(s)": [2.19], "C25–Si(s)": [1.92], "C27–Si(s)": [2.0]}, "own_bonds_Å": {"C2–C6": 1.52, "Co1–C9": 2.17, "C6–C9": 1.5, "Co1–C10": 2.18, "C9–C10": 1.42, "Co1–C12": 2.18, "C10–C12": 1.43, "Co1–C14": 2.15, "C12–C14": 1.42, "Co1–C16": 2.12, "C9–C16": 1.44, "C14–C16": 1.43, "C18–C22": 1.51, "C22–C24": 1.41, "C24–C25": 1.52, "C25–C27": 1.53, "C27–C29": 1.48, "C24–C31": 1.45, "C29–C31": 1.36}, "bader_charge_e": -1.23, "bader_charges_e": {"Co1": 0.23, "C2": 0.03, "C6": 0.06, "C9": -0.07, "C10": -0.12, "C12": -0.12, "C14": -0.1, "C16": -0.13, "C18": 0.03, "C22": -0.1, "C24": -0.09, "C25": -0.58, "C27": -0.5, "C29": -0.04, "C31": -0.07}, "work_function_eV": {"clean": 5.1, "with_it": 4.17}, "d_band_centre_of_the_bonded_atoms_when_clean_eV": -1.15, "moment_of_the_cell_μB": 0.71, "largest_move_of_a_slab_atom_Å": 0.36, "wavenumbers_cm-1": "161i 56 67 72 98 107 124 131 142 151 183 184 195 226 230 233 247 269 272 296 320 359 397 414 445 531 553 594 600 619 623 715 743 771 775 795 809 825 831 863 870 875 888 901 944 966 973 976 1006 1007 1019 1023 1036 1044 1046 1053 1061 1154 1167 1174 1217 1223 1228 1260 1287 1326 1342 1356 1358 1367 1377 1393 1423 1436 1438 1448 1468 1471 1500 2758 2891 2908 2935 2962 2974 2986 2994 2995 3011 3012 3027 3083 3088 3126 3129 3151", "structure_Å": "Co1 0.00 0.00 1.88; C2 3.01 -1.98 3.61; H3 2.72 -2.06 4.67; H4 4.00 -2.44 3.50; H5 2.30 -2.57 3.01; C6 3.03 -0.52 3.15; H7 3.44 -0.48 2.11; H8 3.76 0.05 3.75; C9 1.72 0.18 3.20; C10 0.59 -0.19 3.97; H11 0.49 -1.11 4.55; C12 -0.42 0.82 3.85; H13 -1.38 0.82 4.34; C14 0.08 1.83 2.99; H15 -0.42 2.76 2.72; C16 1.39 1.44 2.58; H17 2.09 2.06 2.01; C18 -3.88 0.38 3.10; H19 -2.94 0.88 2.83; H20 -3.84 0.13 4.18; H21 -4.70 1.10 2.95; C22 -4.12 -0.86 2.28; H23 -5.15 -1.23 2.36; C24 -3.16 -1.86 2.07; C25 -3.47 -3.29 1.67; H26 -4.31 -3.74 2.22; C27 -2.15 -4.07 1.79; H28 -2.23 -5.02 2.33; C29 -1.22 -3.10 2.40; H30 -0.20 -3.36 2.72; C31 -1.77 -1.86 2.49; H32 -1.33 -0.99 3.00; Si(s) -1.40 0.30 0.07; Si(s) 0.81 -1.22 0.09; Co(s) -3.67 -0.56 0.16; Si(s) -3.86 -2.86 -0.16; Si(s) -1.45 -4.56 -0.02"}}, "notes": ["Whatever has over nine atoms other than H is in a wider cell than the rest. Each energy is taken against its own cell's clean slab."], "run_times": ["a search for a fragment's poses with the learned potential PET-MAD (152 atoms): 2,668 s on 16 vCPUs (Intel Xeon).", "a search for a step's saddles with the learned potential PET-MAD (152 atoms): 3,019 s on 16 vCPUs (AMD EPYC).", "rev-vdW-DF2 search for a saddle and its ends in our DFT code, with the learned potential PET-MAD choosing the steps, 2 runs (152 atoms): 5,220 to 6,021 s each on 16 vCPUs (AMD EPYC, Intel Xeon).", "rev-vdW-DF2 relaxation of a slab in our DFT code (120 atoms): 55 s on 16 vCPUs (AMD EPYC).", "rev-vdW-DF2 single point on a slab in our DFT code, with a search for lower electronic states, 3 runs (120 to 152 atoms): 35 to 497 s each on 16 vCPUs (AMD EPYC, Intel Xeon).", "r²SCAN+rVV10 single point on a slab in our DFT code, with a search for lower electronic states, 2 runs (120 to 152 atoms): 339 to 632 s each on 16 vCPUs (AMD EPYC, Intel Xeon).", "optB88-vdW single point on a slab in our DFT code, with a search for lower electronic states, 2 runs (120 to 152 atoms): 44 to 401 s each on 16 vCPUs (AMD EPYC, Intel Xeon).", "RPBE single point on a slab in our DFT code, with a search for lower electronic states, 2 runs (120 to 152 atoms): 92 to 314 s each on 16 vCPUs (AMD EPYC, Intel Xeon).", "searches for saddles and their ends with a learned potential, and not DFT (152 atoms): 39 s on one shared H100.", "rev-vdW-DF2 force constants of an adsorbate by finite differences in our DFT code, 6 runs (152 atoms): 1,355 to 2,775 s each on 16 vCPUs (AMD EPYC, Intel Xeon)."]}